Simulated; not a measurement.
{"formula": "Yb2Pd2Cd", "space_group": "P4/mbm", "property": "orbital make-up of the electronic states", "method": {"name": "r²SCAN, with Löwdin's projections of the states", "program": "our DFT code", "known_error": "In our tests on 61 crystals, our DFT code and VASP agreed within 0.05 eV on a centre and 1 point on a share nine times in ten, but another choice of orbitals often changes a share by 10 to 60% of itself, and typically moves a centre by 0.1 eV, or by 0.3 for an early metal's d and 0.7 for a metal's p."}, "notes": ["Our DFT code projects the states on free atoms' orbitals, made orthogonal by Löwdin's method, and our own script averages over energy, so counts and shares are approximate.", "A shell's centre is the mean energy of the middle 80% of its filled states, over all its element's atoms, and its marks are the means around their 10% and 90% points. Its count includes its share of the bonds, so a formally empty shell has one too.", "In our tests against measurement (in arXiv:1505.05245 and arXiv:2007.11150), r²SCAN put the d states of Zn and Cd 1.6 to 3.2 eV too high.", "Energies are from the Fermi level, and states are counted down to −12 eV, or −17 for Yb 5d and Cd 4d. A shell may have gaps between its marks, so its centre is a mean and needn't be a level. Weight in a distant band can pull a mark far out, and the centre too.", "Densities of states are of both spins, and are converged to about 5%, except beside narrow peaks and in dips. Those at the Fermi level are averaged over about 0.1 eV, so beside a steep edge they take in its tail.", "The rest of the states lies in shells that aren't named, such as most elements' outer s, or in no orbital, as between the atoms. Most metals' empty p shells aren't projected on, so their neighbours' counts and shares take in part of that weight.", "The d shell of Yb is wide enough to take in part of the neighbours' states, so its weight in the filled states and at the Fermi level can be too high.", "These states are calculated without spin–orbit coupling, which would split Yb 4f.", "The remaining notes are on the crystal's structure and ground state.", "r²SCAN binds trivalent Yb too weakly, by about 0.6 eV for each Yb atom beyond its usual error, and divalent YbCl₂ by 0.4, in our tests against measurement. It also puts Yb's filled 4f levels too high, which narrows the gap of a compound of divalent Yb or closes it."], "caution": "The crystal's structure or ground state is in some doubt; see the notes after the results.", "structure": {"cell": {"a": 7.536, "c": 3.828}, "sites": [["Yb", "4g", 0.1684, 0.6684, 0], ["Pd", "4h", 0.3681, 0.8681, 0.5], ["Cd", "2b", 0, 0, 0.5]], "relaxed_in": "r²SCAN", "starting_structure": "a calculated one from the Materials Project"}, "values": {"filled_shells": {"Yb 5d": {"electrons_per_atom": 1.9, "centre_eV": -2.56, "lower_mark_eV": -4.8, "upper_mark_eV": -0.4}, "Yb 4f": {"electrons_per_atom": 13.7, "centre_eV": -0.25, "lower_mark_eV": -0.3, "upper_mark_eV": -0.2}, "Pd 4d": {"electrons_per_atom": 9.4, "centre_eV": -3.13, "lower_mark_eV": -4.0, "upper_mark_eV": -2.1}, "Cd 4d": {"electrons_per_atom": 9.9, "centre_eV": -8.95, "lower_mark_eV": -9.0, "upper_mark_eV": -8.9}}, "states_at_the_fermi_level_per_eV_per_atom": 0.99, "mean_states_per_eV_per_atom_in_ranges_from_the_fermi_level": {"−1.5 to 0 eV": 4.02, "−0.3 to 0 eV": 14.84, "0 to 0.3 eV": 0.62, "0 to 1.5 eV": 0.6}, "shares_at_the_fermi_level_percent": {"Yb 4f": 65, "Yb 5d": 17, "Pd 4d": 6, "the rest": 12}, "states_at_the_fermi_level_per_eV_per_atom_of_its_element": {"Yb 5d": 0.42, "Yb 4f": 1.6, "Pd 4d": 0.16, "Cd 4d": 0.011}}, "ground_state": {"method": "r²SCAN", "program": "our DFT code", "energy_above_hull_meV_per_atom": 5, "magnetic_order": "none", "kind_of_order_is_decided_in_this_method": false}, "notes_on_the_results": {"notes": ["Within 1.5 eV of the Fermi level the density of states, per eV and atom and averaged over about 0.1 eV, is highest (24.58) at −0.25 eV. It stays above half of that from −0.38 to −0.12 eV. Within 1.5 eV of the Fermi level it is lowest (0.27) at −1.40 eV.", "The remaining notes are on the crystal's structure and ground state.", "The magnetic order is undecided, since the lowest states are too close to rank with confidence.", "Spin–orbit coupling takes the ground state's density of states at the Fermi level from 0.99 to 3.66 per eV per atom. So large a change may come from a sharp peak, and is then unreliable."]}, "run_times": {"this_property": ["Our DFT code, r²SCAN single point with density of states (10 atoms, 225 k-points, 1,377-point k-mesh for the density of states): 18 s on 16 vCPUs (AMD EPYC)."]}}